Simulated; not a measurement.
{"formula": "Pt2SnS6", "space_group": "C2/m", "property": "point defect", "of": {"defect": "Cl on S's site", "site": ["S", "4i", 0.3257, 0, 0.9016]}, "method": {"name": "r²SCAN+rVV10 supercell at one k-point, searched from several starting structures in PBEsol, corrected for its size, and set against HSE06's band edges", "program": "VASP 6.6.1, with our DFT code for the band edges and the permittivity, and pydefect 0.10.1 for the correction"}, "notes": ["Charges from +1 to −1 were calculated, in a supercell of 54 atoms whose images lie 10.7 Å apart. There, at one mean-value k-point, away from Γ, VASP relaxed 13 defect structures with PBEsol, and then, with r²SCAN+rVV10, the best at each charge that the defect held. A relaxation stops, often at its first step in the second functional, once it is predicted to gain under 4 meV more in the first or 8 meV in the second, and that gain is counted. One that runs out of steps may have up to 50 meV left. The size correction (after Kumagai and Oba) uses a static permittivity of 6.4 to 16.0 by axis. Of three sites it is on the one that is lowest at a charge of +1, by 0.42 and 0.82 eV in PBEsol. Its other charges were started only there, and on another site its levels may differ.", "Only the nearest neighbours are listed, so longer bonds may be left out.", "The remaining notes are on the crystal's structure and ground state.", "The gap in r²SCAN+rVV10 is typically 20 to 30% too narrow, by our tests."], "structure": {"cell": {"a": 11.417, "b": 3.579, "c": 9.937, "beta": 113.78}, "sites": [["Pt", "4i", 0.3312, 0, 0.6641], ["Sn", "2a", 0, 0, 0], ["S", "4i", 0.0165, 0, 0.2647], ["S", "4i", 0.3206, 0, 0.42], ["S", "4i", 0.3257, 0, 0.9016]], "relaxed_in": "r²SCAN+rVV10", "starting_structure": "a calculated one from the Alexandria database"}, "values": {"host_band_gap_eV": 1.93, "stable_charges": [1, 0], "further_charges_may_be_stable": true, "transition_levels": [{"charges": "+1/0", "above_valence_band_eV": 1.3, "below_conduction_band_eV": 0.63, "kind": "electron localised at the defect"}], "formation_energy_with_fermi_level_at_valence_band_top_eV": {"+1": -0.35, "0": 0.95, "-1": 2.89}, "formation_energy_with_fermi_level_in_mid_gap_eV": 0.61, "growth_for_these_energies": {"favours_the_defect": "most", "chemical_potentials_from_elements_at_0_K_eV": {"Cl": -1.2, "S": -0.23}, "in_equilibrium_with": ["solid PtS₂ from the Materials Project", "solid SnCl₂ from the Materials Project"]}, "unpaired_electrons": {"+1": 0, "0": 1}, "capture_of_a_carrier": {"charge_before": 0, "captures": "hole", "zero_phonon_line_eV": 1.3, "relaxation_energy_eV": 0.54, "mean_phonon_energy_meV": 26, "huang_rhys_factor": 20.4, "classical_barrier_to_nonradiative_capture_eV": 0.28, "emission_peak_if_radiative_eV": 0.77, "emission_width_at_300_K_eV": 0.41}}, "ground_state": {"method": "r²SCAN+rVV10", "program": "our DFT code", "energy_above_hull_meV_per_atom": 0, "magnetic_order": "none"}, "notes_on_the_results": {"notes": ["Aligned by the mean electrostatic potential, HSE06's valence-band top lies 0.27 eV below r²SCAN+rVV10's, and its conduction-band bottom 0.26 eV above r²SCAN+rVV10's, whose gap is 1.40 eV with the supercell's settings. These values leave out spin–orbit coupling, which widens the ground state's gap by 0.02 eV. Unless it is said below, a deep level stays put while those edges move, so its depth changes by that edge's shift.", "At the level (+1/0) the electron is localised on and around one Pt (one with 1 Cl and 5 S neighbours). Its energy is taken from the orbital that it fills, in the distorted cell with that orbital empty, since r²SCAN would spread it out, and moves with the conduction-band bottom from r²SCAN to HSE06. It isn't known whether the defect can turn negative, since no starting structure put a second electron into the first one's distortion.", "At a charge of +1, it has 1 Pt at 2.44 Å and 2 Sn at 2.75 Å, where S had 1 Pt at 2.39 Å and 2 Sn at 2.56 Å. At a charge of 0 the defect has the localised electron. 43% of its orbital is on one Pt, with 26% on one S and 8% on one Cl nearby. The Pt's 5 bonds to S, of 2.32 to 2.41 Å, change by between −0.03 and +0.20 Å, and its bond to Cl, of 2.44 Å, lengthens by 0.35 Å.", "At a charge of −1 it or the atoms near it can rearrange, but the best such structure that was found misses being stable by 0.01 eV where it comes nearest: it has 2 Sn at 2.61 Å and 1 Pt at 3.08 Å, where S had 1 Pt at 2.39 Å and 2 Sn at 2.56 Å, and lies 0.6 Å off the site.", "At a charge of 0 the defect can capture a hole from the valence-band top, which frees 1.30 eV. The atoms then move, by 3.1 amu^½ Å in mass-weighted distance, and give 0.54 eV to phonons, so the emission peaks at 0.77 eV. Of that relaxation, 0.05 eV is the correction for the cell's size, mostly for the ions' polarisation beyond it. The motion and its forces are only those within the cell. By the forces that set off that motion, the phonons' mean energy is 26 meV, and so the Huang–Rhys factor is 20. That makes the band 0.28 eV wide at half its height in the cold, and 0.41 eV at 300 K. The two states' parabolas cross 0.28 eV up, which is the classical barrier to capture without light. Any error in HSE06's gap passes into these energies. Stiff modes rule the phonons' mean energy, so the Huang–Rhys factor is a lower bound. In our tests in GaN, this method's emission peaks were 0.15 to 0.9 eV too low.", "Cl₂ is taken as no richer than at 1000 K and 1 bar, and all else is at 0 K. With the Fermi level less than 0.35 eV above the valence-band top its energy is below zero, so it would form until it had pushed the Fermi level back."], "on_the_method": {"known_error": "Twenty donors' levels were 0.15 eV from measured ones on average, but the seven deeper than 0.1 eV were 0.4 off and the worst 1.4; formation energies were 0.5 eV off for Schottky and Frenkel pairs, nearly all in halides, and a like calculation of neutral oxygen vacancies was 0.8 eV off."}}, "run_times": {"this_property": ["Our DFT code, r²SCAN single point, 2 runs (9 atoms): 9 s (54 k-points) and 17 s (240 k-points) on 4 vCPUs (AMD EPYC).", "Our DFT code, r²SCAN single point with band energies, 4 runs (9 atoms, 54 k-points): from 10 s (bands at 15 k-points) to 17 s (bands at 103 k-points) on 4 vCPUs (AMD EPYC), summing to 50 s.", "Our DFT code, HSE06 single point with band energies (9 atoms, 120 k-points, bands at 8 k-points): 2.9 min on 16 vCPUs (Intel Xeon).", "Our DFT code, r²SCAN single point with band energies (9 atoms, 135 k-points, bands at 4 k-points): 14 s on 4 vCPUs (Intel Xeon).", "Our DFT code, r²SCAN DFPT Γ-point phonons, permittivity and Born charges with their ground state (9 atoms, 120 k-points, further k-points of its own for the field's response): 1.8 min on 16 vCPUs (Intel Xeon).", "pydefect, finite-size charge corrections, 15 runs: 2 to 4 s each on 4 vCPUs (Intel Xeon), summing to 42 s.", "Its runs, timed or not, include those on the perfect crystal, and any on an element, but not those behind its hull of competing phases."]}}